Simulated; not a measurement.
{"formula": "CaF2", "space_group": "Fm-3m", "property": "the electronic permittivity and Born charges in a chosen functional, on the same structure", "method": {"name": "the electrons' response, starting from the crystal as relaxed in r²SCAN", "program": "our DFT code", "settings": {"functional": "r2scan"}, "run_in": "r²SCAN", "as_run": ["Our DFT code calculated the response to a field by perturbation theory in r²SCAN, on the structure from r²SCAN."], "by_quantity": ["birefringence: r²SCAN, on the structure from r²SCAN, of the electrons alone, at long wavelengths; in size", "electronic permittivity: r²SCAN, on the structure from r²SCAN", "refractive index: r²SCAN, on the structure from r²SCAN, of the electrons alone, at long wavelengths"], "in_general": "Perturbation theory in the chosen functional, with no U, gives the electrons' response to a uniform field, with local fields and exchange and correlation. The structure and magnetic order stay the ground state's, so a difference between functionals is the electrons' alone. Against about 20 crystals' measurements, the mean permittivity in PBEsol was typically 10% high, in r²SCAN 4% high and in HSE06 2% off, more at narrow gaps. Our DFT code, or in a repeat VASP, gives the permittivity and the Born charges, and our own scripts impose the crystal's symmetry and the charges' sum rule, and take square roots for the indices."}, "notes": ["Our DFT code calculated the response to a field by perturbation theory in r²SCAN, on the structure from r²SCAN."], "structure": {"cell": {"a": 5.439}, "sites": [["Ca", "4a", 0, 0, 0], ["F", "8c", 0.25, 0.25, 0.25]], "relaxed_in": "r²SCAN", "starting_structure": "a measured one from the Crystallography Open Database"}, "values": {"electronic_permittivity_in_r²SCAN": 2.19, "refractive_index_in_r²SCAN": 1.48, "birefringence_in_r²SCAN": 0}, "notes_on_the_results": {"notes": ["Electronic permittivity ε∞, with the ions held: 2.19. Well below the gap and above the vibrations, the mean gives a refractive index of 1.480.", "Born charges in e, as means over directions: Ca +2.35, F −1.17."]}, "run_times": {"this_calculation": ["Our DFT code, r²SCAN single point (3 atoms, 6×6×6 k-mesh): 1 s on 4 vCPUs (Intel Xeon).", "Our DFT code, r²SCAN DFPT permittivity and Born charges with their ground state (3 atoms, 6×6×6 k-mesh): 3 s on 4 vCPUs (Intel Xeon).", "Together these used 16 vCPU-seconds."]}}